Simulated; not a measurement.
{"formula": "Ta3Ni4Si4", "space_group": "Immm", "property": "orbital make-up of the electronic states", "method": {"name": "r²SCAN, with Löwdin's projections of the states", "program": "our DFT code", "known_error": "In our tests on 61 crystals, our DFT code and VASP agreed within 0.05 eV on a centre and 1 point on a share nine times in ten, but another choice of orbitals often changes a share by 10 to 60% of itself, and typically moves a centre by 0.1 eV, or by 0.3 for an early metal's d and 0.7 for a metal's p."}, "notes": ["Our DFT code projects the states on free atoms' orbitals, made orthogonal by Löwdin's method, and our own script averages over energy, so counts and shares are approximate.", "A shell's centre is the mean energy of the middle 80% of its filled states, over all its element's atoms, and its marks are the means around their 10% and 90% points. Its count includes its share of the bonds, so a formally empty shell has one too.", "Energies are from the Fermi level, and states are counted down to −12 eV, or −17 for Ta 5d and Si 3p. A shell may have gaps between its marks, so its centre is a mean and needn't be a level. Weight in a distant band can pull a mark far out, and the centre too.", "Densities of states are of both spins, and are converged to about 5%, except beside narrow peaks and in dips. Those at the Fermi level are averaged over about 0.1 eV, so beside a steep edge they take in its tail.", "The rest of the states lies in shells that aren't named, such as most elements' outer s, or in no orbital, as between the atoms. Most metals' empty p shells aren't projected on, so their neighbours' counts and shares take in part of that weight.", "These states are calculated without spin–orbit coupling, which would split Ta 5d."], "structure": {"cell": {"a": 3.717, "b": 6.277, "c": 12.247}, "sites": [["Ta", "2a", 0, 0, 0], ["Ta", "4j", 0.5, 0, 0.3796], ["Ni", "8l", 0, 0.3015, 0.3257], ["Si", "4h", 0, 0.1961, 0.5], ["Si", "4i", 0, 0, 0.2156]], "relaxed_in": "r²SCAN", "starting_structure": "a calculated one from the Alexandria database"}, "values": {"filled_shells": {"Ta 5d": {"electrons_per_atom": 4.2, "centre_eV": -3.22, "lower_mark_eV": -7.4, "upper_mark_eV": -0.5}, "Ni 3d": {"electrons_per_atom": 8.9, "centre_eV": -2.78, "lower_mark_eV": -4.7, "upper_mark_eV": -1.2}, "Si 3p": {"electrons_per_atom": 3.1, "centre_eV": -4.61, "lower_mark_eV": -7.5, "upper_mark_eV": -1.7}}, "states_at_the_fermi_level_per_eV_per_atom": 0.73, "mean_states_per_eV_per_atom_in_ranges_from_the_fermi_level": {"−1.5 to 0 eV": 0.58, "−0.3 to 0 eV": 0.72, "0 to 0.3 eV": 0.65, "0 to 1.5 eV": 0.42}, "shares_at_the_fermi_level_percent": {"Ta 5d": 47, "Ni 3d": 38, "Si 3p": 9, "the rest": 6}, "states_at_the_fermi_level_per_eV_per_atom_of_its_element": {"Ta 5d": 1.26, "Ni 3d": 0.76, "Si 3p": 0.18}}, "ground_state": {"method": "r²SCAN", "program": "our DFT code", "energy_above_hull_meV_per_atom": 73, "magnetic_order": "none"}, "notes_on_the_results": {"notes": ["Within 1.5 eV of the Fermi level the density of states, per eV and atom and averaged over about 0.1 eV, is highest (0.78) at −0.10 eV. It stays above half of that from −0.33 to +0.38 eV. Within 1.5 eV of the Fermi level it is lowest (0.28) at −0.45 eV."]}, "run_times": {"this_property": ["Our DFT code, r²SCAN single point with density of states (11 atoms, 10×10×10 k-mesh, 18×18×18 k-mesh for the density of states): 50 s on 16 vCPUs (AMD EPYC)."]}}